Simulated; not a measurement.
{"property": "core-level binding energies and their shifts (XPS)", "surface": "amorphous SiO₂ with 4.1 Si–CH₃ per nm²", "species": "CF3COOH (trifluoroacetic acid), adsorbed whole. No atom of it is within bonding distance of the surface. It donates 1 hydrogen bond.", "structure_from": "r²SCAN+rVV10 in our DFT code relaxed it, after a search with a learned potential. It's the lowest structure found in which the adsorbate stays whole, and its reactions, which may lead lower, weren't searched for. In that functional it lies at -0.72 eV from the clean slab and the free adsorbate.", "series": ["Core levels after adsorption of the carboxylic acids, RCOOH, on amorphous SiO₂ with 4.1 Si–CH₃ per nm², changing the group R", "Core levels after adsorption of CF3COOH on the metals, nitrides and oxides that meet in selective deposition, changing the surface", "Core levels after adsorption of CF3COOH on amorphous SiO₂, changing how the surface is ended"], "slab": "The slab was cut from a glass that the learned potential PET-MAD-S 1.6 quenched from the melt, and that r²SCAN+rVV10 relaxed to zero stress. Its lower part is held, and the cut bonds there are capped with H or OH. That potential chose which silanols to condense, and annealed the top, and r²SCAN+rVV10 then chose among several forms. CH₃ took the place of every silanol's OH, and one Si bears two. Here its cell has 56 O, 29 Si, 25 H, 8 C and 3 F in all, on 1.45 nm², which makes 0.69 of the added species per nm². This is one patch of 1.5 nm² of one glass, whose sites differ from each other and from other patches'. It has strained small rings, and hollows about 5 Å deep. Its CH₃ are crowded, so taking one off can also release strain.", "definition": "A binding energy is the energy that takes one electron out of that atom's core shell, with the other electrons relaxed and the nuclei held, as in the main line of an X-ray photoelectron spectrum (XPS). It counts from the clean face's vacuum level, with the substrate's own lines held where they are on the clean face, as spectra are aligned in practice. A measured spectrum counts from the sample's Fermi level, and so lies several eV lower, so it's the distances between the lines here, the substrate's included, that compare with one. A shift is this line less the other, so that a positive one is a higher binding energy. Its initial-state part is the change in the depth of the shell's Kohn–Sham level without a hole, and its final-state part is the rest, which is negative where the hole is better screened. Satellites, multiplets and vibrations are left out.", "method": "Plane-wave PAW DFT in VASP 6.6.1, in r²SCAN, HSE06 and PBEsol, all on that one structure, with a cutoff of 450 eV, real-space projectors, Gaussian smearing of 0.05 eV, the Γ point, and the Coulomb kernel cut off across the vacuum. The PAW files are O, Si_GW, H, C and F. Each energy is the difference of two self-consistent total energies, with and without the hole (ΔSCF). The hole is spherical and has no spin, and the rest of the core is frozen. The runs have no spin. The electron leaves the slab. Our own classical correction turns the thin slab, with a hole in every cell, into a thick solid with one hole. It treats the hole as a charge in a layered dielectric (after Komsa and Pasquarello, Phys. Rev. Lett. 110, 095505, 2013), whose permittivity is the slab's own answer to a field in r²SCAN. With a hole the bands' fillings are held, with few or no empty bands, so VASP's warnings of too few bands and of their order are expected. The energy is minimised until a step gains under 3 meV, or for at most 16 steps (twice, if those still gain over 30), in PBEsol from the ground state's orbitals, and then in each other functional from the last one's. That aims at the state which grows out of the ground state, though where the hole pulls an empty level down, electrons can drift into it. Charges are Bader's, from critic2, and count the hole's own. They're only a rough guide to a shift, since a hole makes its atom's basin swell, and the border between two atoms of one element moves easily. So a species' gain of Bader electrons overstates what the hole draws from the slab, most of all where its atom is bonded to the surface. A bond here is a distance within about 0.4 Å of the sum of two covalent radii.", "scale": "The calculation gives only differences, so each functional is made to match one measured line of each element, which no shift depends on: F 1s at 694.31 eV in HF gas (as given by Beach, 1985); O 1s at 539.9 eV in H2O gas (as given by Ozaki et al., 2016); C 1s at 290.84 eV in CH4 gas (as given by Wang and Chong, 2025); Si 2p3/2 at 107.1 eV in SiH4 gas (our estimate from the 107.3 eV that Ozaki et al., 2016 give for Si 2p, which we take for the doublet's centre).", "known_errors": "Our lab check was on OH, water and small molecules on oxides, half of them on TiO₂. r²SCAN missed 14 measured shifts between two lines of one element in one sample by 0.30 eV on average, or 11% of their mean size (HSE06 by 0.31 eV and PBEsol by 0.29 eV), and by 1.1 at most, and had the right sign in 14 of the 14 of 0.2 eV or more. It missed 4 distances between lines of unlike elements by 0.34 eV on average, or 0.16% (HSE06 by 0.26 eV and PBEsol by 0.53 eV), and by 0.5 at most. That met our own marks. It had no case like this one, with such a species on this sort of substrate, so these values' errors may be larger. On the molecules by which we chose the PAW files, r²SCAN's shifts differed on average from those of all-electron PySCF, whose whole core relaxes, by 0.03 eV for F (3%; 8 molecules; 0.01 eV in the final-state part alone), 0.03 eV for O (2%; 8 molecules; 0.05 eV in the final-state part alone), 0.05 eV for C (1%; 10 molecules; 0.03 eV in the final-state part alone) and 0.18 eV for Si (7%; 6 molecules; 0.11 eV in the final-state part alone). In tests on a few insulators and semiconductors, a line moved by 0.03 eV on average and 0.16 at most with the holes twice as far apart, at the same coverage (21 holes, in PBEsol); by 0.03 eV on average and 0.10 at most with a thicker slab (9 holes, in PBEsol); by 0.01 eV on average and 0.08 at most with a finer k-mesh (15 holes, in PBEsol); by 0.03 eV on average and 0.13 at most with a cutoff of 600 eV and exact projectors (9 holes, in r²SCAN). Between our thin slabs of one compound, the distance of the substrate's own lines from each other varies by up to about 0.4 eV (0.7 in SrTiO₃). No shift of a surface species from a free molecule was checked against measurements, and such a one also has the error of the face's vacuum level. The lines are for this coverage, and include the field of the species in the other cells. In three PBEsol tests outside metals, a quarter of the coverage moved a line by 0.14 to 0.37 eV, or 14 to 27% of the species' change to the vacuum level. A line also depends on its structure: bonds 0.02 Å shorter moved one molecule's Hf 4f by 0.22 eV.", "substrate": {"about": "Its own lines are of a hole on one atom near the clean slab's middle, which is only 5 Å under its outermost atoms, moved by their initial-state shifts to the mean of that element's atoms there.", "binding_energy_eV": {"Si 2p3/2": {"r²SCAN": 108.09, "HSE06": 108.1, "PBEsol": 107.83}, "O 1s": {"r²SCAN": 537.34, "HSE06": 537.28, "PBEsol": 537.31}}, "standard_deviation_of_those_atoms'_levels_in_r²SCAN_eV": {"Si": 0.22, "O": 0.18}, "electronic_permittivity_in_the_slab's_middle_in_r²SCAN": 2.3, "change_of_the_vacuum_level_from_the_clean_face's_in_r²SCAN_eV": 0.08}, "lines": [{"line": "F 1s", "atom": "F1", "which_is": "F in CF3COOH (which has no bond to the surface), bonded to C", "atoms_like_it_with_itself": 3, "bond_lengths_ang": {"C": [1.33]}, "height_over_the_clean_face's_outermost_heavy_atom_ang": -0.9, "binding_energy_eV": {"r²SCAN": 693.42, "HSE06": 693.43, "PBEsol": 693.31}, "shifts": [{"from": "free CF3COOH's F bonded to C", "eV": {"r²SCAN": -1.15, "HSE06": -1.19, "PBEsol": -1.22}, "initial-state_part_in_r²SCAN_eV": -0.28, "final-state_part_in_r²SCAN_eV": -0.87}], "in_r²SCAN": {"bader_charge_without_and_with_the_hole_e": [-0.67, 0.07], "species'_gain_of_bader_electrons_with_the_hole": 0.06, "correction_for_the_hole's_images_already_included_eV": 2.27}}, {"line": "O 1s", "atom": "O2", "which_is": "O in CF3COOH (which has no bond to the surface), bonded to C", "atoms_like_it_with_itself": 1, "bond_lengths_ang": {"C": [1.2]}, "height_over_the_clean_face's_outermost_heavy_atom_ang": -1.7, "binding_energy_eV": {"r²SCAN": 537.76, "HSE06": 537.76, "PBEsol": 537.71}, "shifts": [{"from": "the substrate's own line", "eV": {"r²SCAN": 0.42, "HSE06": 0.48, "PBEsol": 0.4}, "initial-state_part_in_r²SCAN_eV": 0.15, "final-state_part_in_r²SCAN_eV": 0.27}, {"from": "free CF3COOH's O bonded to C", "eV": {"r²SCAN": -1.71, "HSE06": -1.74, "PBEsol": -1.77}, "initial-state_part_in_r²SCAN_eV": -0.66, "final-state_part_in_r²SCAN_eV": -1.05}], "in_r²SCAN": {"bader_charge_without_and_with_the_hole_e": [-1.16, -0.65], "species'_gain_of_bader_electrons_with_the_hole": 0.07, "correction_for_the_hole's_images_already_included_eV": 2.23}}, {"line": "C 1s", "atom": "C3", "which_is": "C in CF3COOH (which has no bond to the surface), bonded to 2 O and C", "atoms_like_it_with_itself": 1, "bond_lengths_ang": {"O": [1.2, 1.32], "C": [1.54]}, "height_over_the_clean_face's_outermost_heavy_atom_ang": -1.1, "doubt": "Its energy was slow to settle, probably as electrons drifted into a level that the hole pulls down. So every functional's value may include some or all of that transfer, and a measured line may be split, or lie higher. ", "binding_energy_eV": {"r²SCAN": 294.78, "HSE06": 295.03, "PBEsol": 294.54}, "shifts": [{"from": "free CF3COOH's C bonded to 2 O and C", "eV": {"r²SCAN": -1.62, "HSE06": -1.62, "PBEsol": -1.7}, "initial-state_part_in_r²SCAN_eV": -0.59, "final-state_part_in_r²SCAN_eV": -1.03}], "in_r²SCAN": {"bader_charge_without_and_with_the_hole_e": [1.75, 0.59], "species'_gain_of_bader_electrons_with_the_hole": 0.1, "correction_for_the_hole's_images_already_included_eV": 2.24}}, {"line": "O 1s", "atom": "O4", "which_is": "O in CF3COOH (which has no bond to the surface), bonded to H and C", "atoms_like_it_with_itself": 1, "bond_lengths_ang": {"H": [0.99], "C": [1.32]}, "hydrogen_bonds": ["donated to O, 1.75 Å from the H"], "height_over_the_clean_face's_outermost_heavy_atom_ang": -0.8, "binding_energy_eV": {"r²SCAN": 539.24, "HSE06": 539.24, "PBEsol": 539.13}, "shifts": [{"from": "the substrate's own line", "eV": {"r²SCAN": 1.91, "HSE06": 1.96, "PBEsol": 1.82}, "initial-state_part_in_r²SCAN_eV": 1.45, "final-state_part_in_r²SCAN_eV": 0.46}, {"from": "free CF3COOH's O bonded to H and C", "eV": {"r²SCAN": -2.12, "HSE06": -2.14, "PBEsol": -2.19}, "initial-state_part_in_r²SCAN_eV": -0.92, "final-state_part_in_r²SCAN_eV": -1.2}], "in_r²SCAN": {"bader_charge_without_and_with_the_hole_e": [-1.21, -0.72], "species'_gain_of_bader_electrons_with_the_hole": 0.1, "correction_for_the_hole's_images_already_included_eV": 2.24}}, {"line": "C 1s", "atom": "C5", "which_is": "C in CF3COOH (which has no bond to the surface), bonded to 3 F and C", "atoms_like_it_with_itself": 1, "bond_lengths_ang": {"F": [1.33, 1.34, 1.34], "C": [1.54]}, "height_over_the_clean_face's_outermost_heavy_atom_ang": -0.7, "binding_energy_eV": {"r²SCAN": 297.81, "HSE06": 298.06, "PBEsol": 297.53}, "shifts": [{"from": "free CF3COOH's C bonded to 3 F and C", "eV": {"r²SCAN": -1.32, "HSE06": -1.32, "PBEsol": -1.39}, "initial-state_part_in_r²SCAN_eV": -0.39, "final-state_part_in_r²SCAN_eV": -0.93}], "in_r²SCAN": {"bader_charge_without_and_with_the_hole_e": [1.88, 0.92], "species'_gain_of_bader_electrons_with_the_hole": 0.07, "correction_for_the_hole's_images_already_included_eV": 2.28}}], "agreement_of_the_functionals": {"shifts_whose_sign_they_agree_on": 7, "shifts_whose_sign_they_disagree_on": 0, "their_mean_span": "0.08 eV, or 6% of the shifts' mean size"}, "clean_face's_top_atoms'_binding_energies_in_r²SCAN_eV": ["C bonded to 3 H and Si, 0.7 Å deep: 289.31", "O bonded to 2 Si, 1.6 Å deep: 537.11"], "structure": {"about": "In Å, with z along the outward normal. The atoms with lines are numbered, and the rest of the species and the slab's nearest atoms follow.", "cell_ang": [[12.048, 0.0, 0.0], [-0.184, 12.041, 0.0], [0.0, 0.0, 22.0]], "atoms": ["F1 0.00 0.00 0.00", "O2 2.17 -1.30 -0.74", "C3 1.31 -1.95 -0.22", "O4 1.33 -3.23 0.11", "C5 -0.03 -1.31 0.22", "F -1.06 -1.84 -0.45", "F -0.25 -1.51 1.53", "H 2.21 -3.60 -0.17", "O 3.84 -4.07 -0.60", "H 3.92 -1.54 1.00", "H -2.61 -0.23 0.71", "O 2.42 -6.12 -0.58", "H -1.79 1.15 1.43", "H -2.05 -4.19 0.34", "H 3.98 0.60 -0.12", "Si 3.86 -5.62 -1.13", "H -3.22 -3.03 0.98", "O -0.63 -0.18 -2.86", "Si 5.03 -2.95 -0.65", "O 4.76 -2.05 -2.00", "C -2.72 0.82 0.96", "O -0.35 2.45 -1.71", "O 0.66 -5.15 -2.29", "O -0.33 -2.82 -3.31", "C -3.11 -4.01 0.52", "Si -1.13 1.38 -2.67", "C 4.88 -2.06 0.95", "O -3.66 -3.02 -2.11", "H -3.93 -0.44 -1.34", "Si 1.24 -6.50 -1.60", "H 4.89 -2.83 1.73", "Si -1.03 -1.44 -3.84"]}, "run_times": ["the ground state of a slab in VASP, in PBEsol and then r²SCAN and then HSE06, with its answer to a field (121 atoms): 918 s on 16 vCPUs (Intel Xeon).", "a core hole of a slab in VASP, in PBEsol and then r²SCAN and then HSE06, 5 runs (121 atoms): 577 to 963 s each on 16 vCPUs (AMD EPYC, Intel Xeon)."]}